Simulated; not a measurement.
{"formula": "BaF2", "space_group": "Fm-3m", "property": "relaxed structure and ground state", "method": {"name": "PBEsol", "program": "VASP 6.6.1", "in_general": "The crystal is relaxed with density functional theory in VASP, a plane-wave PAW code, using PBEsol, a GGA functional, with spin. DFT starts from a learned potential's guess (PET-MAD or PET-OMat) where that lies near the starting structure, and from the starting structure too where the guess goes far. A few collinear magnetic orders are tried wherever a moment survives, and the relaxation keeps the starting symmetry unless such an order lowers it. All this is at 0 K, for perfectly ordered crystals, without zero-point energy, spin–orbit coupling, a Hubbard U or long-range dispersion forces. VASP gives the energies, forces and stresses, and our own optimiser moves the atoms and the cell, with the stress corrected for the finite cutoff."}, "values": {"volume_Å3_per_atom": 19.27, "density_g_per_cm3": 5.04, "formation_energy_eV_per_atom": -3.908, "band_gap_eV": 6.82, "least_direct_gap_eV": 6.94, "magnetic_order": "none"}, "structure": {"cell": {"a": 6.138}, "sites": [["Ba", "4a", 0, 0, 0], ["F", "8c", 0.25, 0.25, 0.25]], "relaxed_in": "PBEsol", "starting_structure": "a measured one from the Crystallography Open Database", "before_relaxation": {"space_group": "Fm-3m", "cell": {"a": 6.2}, "sites": [["Ba", "4a", 0, 0, 0], ["F", "8c", 0.25, 0.25, 0.25]]}}, "measured": ["Measured at an unlisted temperature: a = 6.200 Å (Wyckoff, Crystal Structures, volume 1, 1963; COD 9009004). The relaxed volume is 3.0% smaller."], "notes_on_the_results": {"notes": ["Relaxed BaF₂: space group Fm-3m, 3 atoms in the primitive cell, 19.27 Å³ per atom, 5.04 g/cm³", "Neighbours: Ba has 8 F at 2.66 Å [BaF₈ cube]. F has 4 Ba at 2.66 Å.", "Formation energy: −3.908 eV per atom, from bcc Ba (space group Im-3m) and F₂ molecules.", "Magnetism: no moments survive from a start with parallel spins.", "Band gap (PBEsol): 6.82 eV, indirect, from a point near k = (0.46, 0.46, 0) to Γ. The least direct gap is 6.94 eV, at Γ. Here k is in the reciprocal axes of the conventional cell."]}, "run_times": {"this_calculation": ["VASP, PBEsol single point, 2 runs (3 atoms): 9 s (7×7×7 k-mesh) and 23 s (5×5×5 k-mesh, spin-polarised, light settings) on 16 vCPUs (AMD EPYC).", "The learned potential PET-OMat, finite-difference Hessian to precondition DFT's relaxation (3 atoms): 10 s on 4 vCPUs (AMD EPYC).", "VASP, PBEsol relaxation (3 atoms, 5×5×5 k-mesh, 3 steps): 13 s on 16 vCPUs (Intel Xeon).", "VASP, PBEsol single point with band energies (3 atoms, 6×6×6 k-mesh, bands at 57 k-points): 20 s on 16 vCPUs (AMD EPYC).", "Together these used 18 vCPU-minutes."]}}